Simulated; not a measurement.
{"formula": "C12H9Ag3As2N2O12", "space_group": "P-1", "property": "band gap", "method": {"name": "HSE06, without phonons or spin–orbit coupling, but for the values that name the coupling", "program": "dft", "known_error": "In our tests on 80 compounds of Cu or Ag, HSE06 missed the measured gap by 0.35 eV on average, and was usually too narrow."}, "notes": ["HSE06's band edges were sought on its k-mesh, at points where the ground state's bands lie at or near their edges, and where its own levels pointed to a narrower gap. So a place that symmetry doesn't fix is usually taken from those bands, and is only rough.", "Coordinates of k are in the reciprocal axes of the conventional cell."], "values": {"band_gap_eV": 2.18, "gap_type": "indirect, but nearly direct", "valence_top_at": "near k = (0.06, 0.31, 0.3)", "conduction_bottom_at": "near k = (0.35, 0.38, 0.29)", "least_direct_gap_eV": 2.2, "least_direct_gap_at": "near k = (0.1, 0.25, 0.28)", "band_gap_with_spin_orbit_eV": 2.16}, "structure": {"cell": {"a": 6.477, "b": 8.326, "c": 17.148, "alpha": 78.27, "beta": 88.13, "gamma": 79.66}, "sites": [["Ag", "2i", 0.0265, 0.2231, 0.4925], ["Ag", "2i", 0.237, 0.4895, 0.5964], ["Ag", "2i", 0.3299, 0.9179, 0.4412], ["C", "2i", 0.2151, 0.3804, 0.1711], ["C", "2i", 0.2197, 0.3958, 0.2507], ["C", "2i", 0.2156, 0.5193, 0.1078], ["C", "2i", 0.2283, 0.5499, 0.2669], ["C", "2i", 0.2228, 0.6742, 0.1268], ["C", "2i", 0.231, 0.689, 0.2051], ["C", "2i", 0.262, 0.9226, 0.7361], ["C", "2i", 0.2672, 0.0793, 0.7495], ["C", "2i", 0.2792, 0.1011, 0.8279], ["C", "2i", 0.2732, 0.7858, 0.8001], ["C", "2i", 0.2858, 0.8069, 0.8772], ["C", "2i", 0.287, 0.9652, 0.8932], ["As", "2i", 0.2303, 0.8839, 0.6315], ["As", "2i", 0.2416, 0.5851, 0.3729], ["O", "2i", 0.0013, 0.6722, 0.3996], ["O", "2i", 0.0255, 0.1187, 0.3846], ["O", "2i", 0.2075, 0.2042, 0.0837], ["O", "2i", 0.2118, 0.5117, 0.0314], ["O", "2i", 0.2328, 0.0977, 0.2098], ["O", "2i", 0.2685, 0.3821, 0.7836], ["O", "2i", 0.289, 0.286, 0.9108], ["O", "2i", 0.2956, 0.9774, 0.9689], ["O", "2i", 0.298, 0.3931, 0.4381], ["O", "2i", 0.3258, 0.0257, 0.562], ["O", "2i", 0.3699, 0.6907, 0.6316], ["O", "2i", 0.4252, 0.6984, 0.3798], ["N", "2i", 0.2185, 0.2178, 0.1548], ["N", "2i", 0.2789, 0.2658, 0.8407], ["H", "2i", 0.2145, 0.2867, 0.2973], ["H", "2i", 0.2048, 0.3955, 0.0286], ["H", "2i", 0.2249, 0.7802, 0.0783], ["H", "2i", 0.2399, 0.8095, 0.2186], ["H", "2i", 0.2619, 0.1857, 0.7009], ["H", "2i", 0.2732, 0.6621, 0.7888], ["H", "2i", 0.293, 0.7029, 0.9272], ["H", "2i", 0.2977, 0.0949, 0.9702], ["H", "2i", 0.4365, 0.3344, 0.4174]], "relaxed_in": "r²SCAN+rVV10", "starting_structure": "a measured one from the Crystallography Open Database"}, "ground_state": {"method": "r²SCAN+rVV10", "program": "dft", "energy_above_hull_meV_per_atom": 417, "band_gap_eV": 1.04, "magnetic_order": "none"}, "notes_on_the_results": {"notes": ["At their nearest, the two edges' k-points lie 0.29 Å⁻¹ apart.", "The gap with spin–orbit coupling is HSE06's, less the 0.02 eV that the coupling takes from the gap in r²SCAN on this structure."]}, "run_times": {"this_property": ["HSE06 single point with band energies (80 atoms, 8 k-points, bands at 7 k-points): 1.9 min on 32 vCPUs (Intel Xeon).", "r²SCAN single point, 2 runs (80 atoms): 15 s (12 k-points) and 22 s (48 k-points) on 16 vCPUs.", "r²SCAN single point with band energies, 3 runs (80 atoms, 12 k-points): from 16 s (bands at 30 k-points) to 53 s (bands at 56 k-points) on 16 vCPUs, summing to 92 s.", "r²SCAN+SOC single point with band energies (80 atoms, 12 k-points, with a search for the band edges over many further k-points): 73 s on 16 vCPUs (Intel Xeon).", "Together these used 1.9 vCPU-hours.", "Of these, the runs added for a study of the band edges with spin–orbit coupling (methods run: r²SCAN, r²SCAN+SOC) used 54 vCPU-minutes.", "A calculation may also rest on runs that weren't added for it."]}}